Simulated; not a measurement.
{"formula": "LaCuBi2", "space_group": "P4/nmm", "property": "plasma frequency and Fermi velocity", "method": {"name": "r²SCAN+rVV10", "program": "The DFT code and BoltzTraP2 26.3.1", "known_error": "In our tests on 28 metals, its plasma frequencies missed the measured ones by 13% in the median and were mostly too high, most of all in the magnets Fe and FeSn, at 1.7 and 2.6 times the measured."}, "notes": ["BoltzTraP2 interpolated the bands from 1575 irreducible k-points. The sums over the Fermi surface are at 300 K, without spin–orbit coupling. The plasma frequency is Drude's, unscreened. All electrons are taken to have one mean free path λ, which isn't calculated. Correlations that make electrons heavier are left out."], "structure": {"origin_choice": 2, "cell": {"a": 4.564, "c": 10.128}, "sites": [["La", "2c", 0.25, 0.25, 0.2386], ["Cu", "2a", 0.75, 0.25, 0], ["Bi", "2b", 0.75, 0.25, 0.5], ["Bi", "2c", 0.25, 0.25, 0.8495]], "relaxed_in": "r²SCAN+rVV10", "starting_structure": "a calculated one from the Open Quantum Materials Database"}, "values": {"plasma_frequency_eV": 4.97, "rms_fermi_velocity_1e5_m_per_s": 9.45, "resistivity_times_mean_free_path_1e-16_ohm_m2": 20.9, "lowest_plasma_frequency_eV": 2.17, "highest_plasma_frequency_eV": 5.89, "resistivity_times_mean_free_path_along_best_axis_1e-16_ohm_m2": 15.6, "resistivity_times_mean_free_path_along_worst_axis_1e-16_ohm_m2": 65.4}, "ground_state": {"method": "r²SCAN+rVV10", "program": "dft", "energy_above_hull_meV_per_atom": 14, "magnetic_order": "none"}, "notes_on_the_results": {"notes": ["The plasma frequency is 5.89 eV in the ab plane and 2.17 along c, with a root mean square of 4.97. On their own k-mesh, these sums have 0.28 states per eV and atom at the Fermi level.", "The resistivity times λ is 15.6 × 10⁻¹⁶ Ω m² in the ab plane and 65.4 along c, with a harmonic mean of 20.9."]}, "run_times": {"this_property": ["r²SCAN+rVV10 single point with band energies (8 atoms, 216 k-points, bands at 50 k-points): 18 s on 4 vCPUs (AMD EPYC).", "r²SCAN+rVV10 single point with band energies, 8 runs (8 atoms, 216 k-points): from 9 s (bands at 105 k-points) to 36 s (bands at 1,575 k-points) on 16 vCPUs (AMD EPYC), summing to 2.8 min.", "BoltzTraP2, band interpolation and Boltzmann transport, 5 runs (8 atoms, 5 bands): from 7 s (50 irreducible k-points) to 23 s (1,575 irreducible k-points) on 4 vCPUs (Intel Xeon), summing to 58 s.", "Together these used 50 vCPU-minutes."]}}